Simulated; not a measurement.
{"formula": "Zn3Ti2O7", "space_group": "Cmc2_1", "property": "dielectric response", "method": {"name": "r²SCAN perturbation theory, at 0 K", "program": "dft", "known_error": "In our tests against measurements, in r²SCAN, electronic permittivities over 5, in transition metals' compounds, were typically 16% too high (12 crystals), and static ones over 40 were from 6 to 130% too high, the largest worst (8, mostly measured at room temperature)."}, "notes": ["The indices and the reflectance, at normal incidence, hold well below the gap and above the vibrations, and the polarisability is by Clausius and Mossotti's relation. A single permittivity is a mean over directions, and the single index and the reflectance follow from the mean electronic permittivity. The principal indices are listed lowest first, and the birefringence is their spread.", "Tensors have x along a and y in the plane of a and b, and a Born tensor is that of the atom at its site's listed position, with a row for each direction of the field. An element's sites are numbered in the structure's order.", "The listed frequencies are harmonic, at Γ and transverse, with each degenerate set given once. Stability away from Γ wasn't calculated.", "The static permittivity is for a cell that keeps its shape, so it leaves out any part from a piezoelectric strain.", "The remaining notes are on the crystal's structure and ground state.", "The gap in r²SCAN is typically 20 to 30% too narrow, by our tests."], "caution": "Some of these results are doubtful; see the notes after them.", "structure": {"cell": {"a": 18.09, "b": 5.168, "c": 5.225}, "sites": [["Zn", "4a", 0, 0.2442, 0], ["Zn", "8b", 0.1991, 0.2717, 0.0772], ["Ti", "8b", 0.1037, 0.2527, 0.5421], ["O", "4a", 0, 0.1319, 0.5875], ["O", "8b", 0.0779, 0.4283, 0.2042], ["O", "8b", 0.1299, 0.0777, 0.8441], ["O", "8b", 0.2046, 0.3588, 0.4567]], "relaxed_in": "r²SCAN", "starting_structure": "a calculated one from the Alexandria database"}, "values": {"static_permittivity": 66.5, "electronic_permittivity": 5.74, "ionic_permittivity": 60.8, "refractive_index": 2.4, "principal_refractive_indices": [2.374, 2.403, 2.41], "birefringence": 0.036, "reflectance_below_the_gap": 0.169, "electronic_polarisability_Å3_per_formula_unit": 17.9, "static_permittivity_tensor": [[56.4, 0, 0], [0, 79.0, 0], [0, 0, 64.2]], "electronic_permittivity_tensor": [[5.64, 0, 0], [0, 5.77, 0], [0, 0, 5.81]], "born_charges_e": [{"site": "Zn1", "mean": 2.38, "tensor": [[2.31, 0, 0], [0, 2.43, 0.24], [0, 0.18, 2.4]]}, {"site": "Zn2", "mean": 2.4, "tensor": [[2.65, -0.23, -0.19], [-0.05, 2.23, -0.01], [0.08, 0.2, 2.31]]}, {"site": "Ti", "mean": 6.14, "tensor": [[5.67, 0.4, -0.51], [-0.74, 6.4, -0.85], [-0.32, 0.27, 6.36]]}, {"site": "O1", "mean": -2.79, "tensor": [[-4.37, 0, 0], [0, -2.16, 0.06], [0, -0.25, -1.83]]}, {"site": "O2", "mean": -2.86, "tensor": [[-1.88, -0.27, -0.06], [-0.19, -3.44, 1.25], [-0.06, 1.4, -3.26]]}, {"site": "O3", "mean": -2.94, "tensor": [[-1.82, 0, -0.32], [0.03, -3.37, 1.43], [-0.32, 1.47, -3.64]]}, {"site": "O4", "mean": -2.53, "tensor": [[-3.58, -0.29, 0.3], [-0.2, -1.97, 0.07], [0.31, -0.17, -2.05]]}], "infrared_active_frequencies_cm-1": [64, 68, 101, 107, 117, 118, 131, 138, 153, 161, 175, 177, 184, 185, 194, 206, 209, 217, 251, 268, 288, 290, 309, 322, 327, 328, 335, 337, 362, 369, 379, 381, 397, 424, 440, 440, 452, 458, 476, 487, 504, 506, 510, 525, 547, 551, 576, 582, 582, 674, 679, 746], "permittivity_that_each_adds": [7.44, 1.17, 0.0, 1.81, 0.86, 13.1, 0.05, 1.31, 1.45, 0.37, 3.3, 3.93, 4.08, 2.42, 0.13, 7.44, 3.26, 0.03, 0.26, 0.16, 0.19, 0.01, 1.23, 1.51, 0.27, 0.14, 0.78, 1.26, 0.14, 0.42, 0.56, 0.33, 0.06, 0.01, 0.0, 0.02, 0.0, 0.14, 0.1, 0.31, 0.04, 0.03, 0.05, 0.19, 0.21, 0.03, 0.04, 0.0, 0.09, 0.01, 0.01, 0.0], "other_optical_frequencies_cm-1": [97, 114, 131, 145, 150, 187, 256, 292, 328, 359, 413, 474, 485, 504, 532, 552, 757], "highest_polar_longitudinal_frequency_cm-1": 746}, "ground_state": {"method": "r²SCAN", "program": "dft", "energy_above_hull_meV_per_atom": 68, "magnetic_order": "none"}, "notes_on_the_results": {"notes": ["The k-mesh may be coarse for the vibrations. It wasn't refined further, since a small error in their forces would change the static permittivity by under 4%.", "Of the 60.8 that the ions add to the mean permittivity, 13.1 comes from the vibration at 118 cm⁻¹ (kinetic energy 44% Ti, 43% Zn and 13% O), 7.44 from that at 206 cm⁻¹ (48% O, 29% Zn and 23% Ti) and 7.44 from that at 64 cm⁻¹ (60% O, 24% Zn and 17% Ti). The polar vibrations' mean frequency, weighted by what each adds and taken over inverse squares, is 121 cm⁻¹.", "The lowest optical vibration's kinetic energy is 60% O, 24% Zn and 17% Ti, and the highest one's 99% O."]}, "run_times": {"this_property": ["r²SCAN DFPT Γ-point phonons, permittivity and Born charges with their ground state (24 atoms, 36 k-points, further k-points of its own for the field's response): 2.6 min on 4 vCPUs (AMD EPYC 9R45)."]}}